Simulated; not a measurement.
{"formula": "TaVIr2", "space_group": "P4/mmm", "property": "magnetic ground state among collinear orders", "method": {"name": "r²SCAN", "program": "dft", "known_error": "On metals of V to Ni other than oxides and halides in our tests, it told rightly whether a magnet has a net moment or is an antiferromagnet in 82 of 96, made strong magnets' net moments 14% too large on average, and gave moments to 13 of 22 that have no magnetic order. Its competing phases and elements may have used any of our builds. Put on one zero, their energies agreed within 0.13 meV per atom in nine of ten, but about one magnetic run in fifty ended in another state."}, "notes": ["The moments are spins alone, and a site's is that within a sphere whose radius is about 0.4 of its atom's shortest bond.", "The values with spin–orbit coupling rest on a further run, with no atom moved and the spins started along c. All the others leave it out.", "Plain r²SCAN's moments in the antiferromagnetic metals that we tested were about right where the measured ones are large, but 1 to 2 μB too high where those are about 2 μB or less. Plain r²SCAN also gives moments, small or large, to many metals that have no magnetic order."], "caution": "Some of these results are doubtful; see the notes after them.", "structure": {"cell": {"a": 3.996, "c": 3.738}, "sites": [["Ta", "1a", 0, 0, 0], ["V", "1c", 0.5, 0.5, 0], ["Ir", "2e", 0, 0.5, 0.5]], "relaxed_in": "r²SCAN", "starting_structure": "a calculated one from the Alexandria database"}, "values": {"magnetic_order": "antiferromagnetic", "kind_of_order_is_decided_in_this_method": true, "net_moment_μB_per_formula_unit": 0.0, "site_moments_μB": {"V": [1.39, -1.39]}, "with_spin_orbit": {"sizes_of_spin_moments_μB": {"V": 1.41}}, "without_it_on_the_same_k_points": {"sizes_of_spin_moments_μB": {"V": 1.41}}, "list_of_orders": [{"order": "the ground state's order (spins opposed in all of the V–V pairs at 3.73 Å and half at 4.00 Å)", "energy_meV_per_magnetic_atom": -80}, {"order": "spins opposed in none of the V–V pairs at 3.73 Å and half at 4.00 Å", "energy_meV_per_magnetic_atom": -67}, {"order": "parallel spins", "energy_meV_per_magnetic_atom": 0}, {"order": "spins opposed in all of the V–V pairs at 3.73 Å and all at 4.00 Å", "energy_meV_per_magnetic_atom": 11.2}]}, "ground_state": {"method": "r²SCAN", "program": "dft", "energy_above_hull_meV_per_atom": 17}, "notes_on_the_results": {"notes": ["By their coarse meshes of k-points, the list's energies can be several meV off.", "Spins are opposed in all of the V–V pairs at 3.74 Å and in half at 4.00 Å. The spins form alternating (101) layers, 2.7 Å apart.", "This is the lowest state found from seven collinear starts. The list's distances and energies, per V, are from rougher runs with fewer k-points, on the structure relaxed from parallel spins. With the two compared states relaxed and with the full k-points, this state lies 83 meV per V below parallel spins. The list leaves out further states, from +18.9 up.", "In its magnetic order, a distortion strains the crystal by up to 0.4%, which is averaged out in the structure that is given."]}}